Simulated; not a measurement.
{"formula": "Hf4IrCu", "space_group": "Cmmm", "property": "optical response and colour of a metal", "method": {"name": "r²SCAN", "program": "dft", "known_error": "In our tests on 21 metals, its reflectance near 633 nm missed the measured one by 4 percentage points in the median, but by 19 to 28 in copper, TiN and AuAl₂, and in an earlier test by 38 in VN."}, "notes": ["The spectrum is that of independent particles, without local fields or spin–orbit coupling. The free electrons' damping isn't calculated, but taken as 0.1 eV. The transitions between bands are smeared by 0.1 eV, and their lifetimes, which would smooth peaks and dips, are left out.", "A reflectance is a flat surface's at normal incidence, and the colour is that of its mirror reflection in daylight. They and ε are means over polarisations. The film is free-standing and has that mean ε, and the sunlight is AM1.5G. The sphere is far smaller than the wavelength, and a value for a range is a mean over photon energy.", "The lowest plasmon is taken as the first energy at which ε₁ rises through zero with an ε₂ under 2, or under 5 if that zero is sharp. The strongest peak of energy loss can lie far higher. Over 8 eV ε₁ often grazes zero, so the plasmon can be many eV wide, and another zero could have counted. Its energy hasn't been tested against measurement."], "values": {"unscreened_plasma_energy_of_free_electrons_eV": 3.33, "least_unscreened_plasma_energy_over_polarisations_eV": 3.23, "polarisation_of_plasmon_and_onset": "none, as they are those of the mean ε", "lowest_plasmon_eV": 16.2, "interband_onset_eV": null, "reflectance_percent": {"450 nm": 55, "550 nm": 55, "633 nm": 53, "650 nm": 54}, "permittivity_at_633_nm": {"ε1": 2.7, "ε2": 22}, "interband_ε2": {"0.5 eV": 70, "0.75 eV": 64, "1 eV": 43, "1.25 eV": 38, "1.5 eV": 28, "2 eV": 22, "3 eV": 15, "5 eV": 11}, "colour_CIELAB": {"L*": 79, "a*": -1, "b*": 0, "C*": 1}, "sunlight_absorbed_by_an_opaque_piece_percent": 40, "daylight_through_a_10_nm_film_percent": 20, "width_of_hyperbolic_range_eV": 0.0, "absorption_of_a_small_sphere_in_water_um2_per_um3": {"400 to 700 nm": 14, "700 to 1350 nm": 4.7}, "mean_interband_ε2_from_800_to_2500_nm": 47}, "structure": {"cell": {"a": 4.573, "b": 10.674, "c": 4.567}, "sites": [["Hf", "4i", 0, 0.3456, 0], ["Hf", "4j", 0, 0.1552, 0.5], ["Ir", "2a", 0, 0, 0], ["Cu", "2c", 0.5, 0, 0.5]], "relaxed_in": "r²SCAN", "starting_structure": "a calculated one from the Alexandria database"}, "ground_state": {"method": "r²SCAN", "program": "dft", "energy_above_hull_meV_per_atom": 28, "magnetic_order": "none"}, "notes_on_the_results": {"notes": ["The free electrons' plasma energy is 3.33 eV (3.3 along a, 3.5 along b and 3.2 along c). The mean ε₁ first rises through zero at 0.56 eV, but with an ε₂ of 74 that is too damped to count as a plasmon. The lowest zero that is sharp, or has little loss, is the plasmon at 16.20 eV.", "Up to 8 eV, the mean ε₂ of the transitions between bands has a local peak of 12 at 4.9 eV. It is already over 1 at 0.3 eV, the lowest energy that is looked at, so no onset is given. A clear window, in which it stays under 1 just above the plasmon, is looked for only where the plasmon lies under 5 eV.", "At 633 nm, by axis, ε is 4.5 + 21i along a, −1.3 + 18i along b and 5.0 + 26i along c. Depending on the polarisation, it reflects 52% along a, 53% along b and 55% along c, a contrast of 4 points by the unrounded values.", "The absorption of a small sphere of it in water has no strong, clear peak between 0.5 and 5 eV, but rises to 44 μm² per μm³ by 5 eV. The sphere's plasmon needs ε₁ near −3.5 and a small ε₂.", "From 3.56 eV to 4.20 eV, ε₁ is negative for one polarisation and positive for another, and that is the widest of several such stretches. But to count as hyperbolic it has to be larger in size than ε₂ in both, and no such range is 0.05 eV wide. Within that stretch it comes nearest at 3.72 eV, where ε is −1.9 + 11i along a, 1.3 + 8.7i along b and −1.1 + 9.6i along c."]}, "run_times": {"this_property": ["r²SCAN single point with independent-particle optics (6 atoms, 504 k-points, 252-point k-mesh for the optics, 129 bands, k·p interpolation between the k-points): 77 s on 4 vCPUs (AMD EPYC)."]}}